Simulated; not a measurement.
{"formula": "MgB2", "space_group": "P6/mmm", "property": "the elastic constants, and the bulk, shear and Young's moduli", "method": {"name": "small strains, starting from the crystal as relaxed in LAK", "program": "VASP 6.6.1", "run_in": "LAK", "as_run": ["VASP strained the relaxed crystal, in LAK."], "in_general": "The cell is strained slightly along each independent direction, its atoms are relaxed, and the elastic constants are read from the stresses, in the ground state's own method and magnetic order. The moduli are Hill's means for a dense polycrystal at 0 K. They say how a perfect crystal gives at first, and nothing of when it yields or breaks. Our DFT code, VASP or ABINIT gives the forces and stresses, and our own scripts fit the constants to them. Outside our DFT code they also relax the atoms, and they correct VASP's stress for its cutoff."}, "notes": ["VASP strained the relaxed crystal, in LAK."], "structure": {"cell": {"a": 3.068, "c": 3.482}, "sites": [["Mg", "1a", 0, 0, 0], ["B", "2d", "1/3", "2/3", 0.5]], "relaxed_in": "LAK", "starting_structure": "a measured one from the Crystallography Open Database"}, "values": {"bulk_modulus_in_GPa": 158, "shear_modulus_in_GPa": 132, "Young's_modulus_in_GPa": 311}, "notes_on_the_results": {"notes": ["Elastic constants in GPa (atoms relaxed under strains of about 2%, x along a and y in the plane of a and b): C₁₁ = 461, C₁₂ = 54.3, C₁₃ = 38.2, C₃₃ = 284, C₄₄ = 80.4.", "A polycrystal, by Hill's mean: bulk modulus 158 GPa, shear modulus 132 GPa, Young's modulus 311 GPa, Poisson's ratio 0.17."]}, "run_times": {"this_calculation": ["The learned potential PET-OMat, finite-difference Hessian to precondition DFT's relaxation, 4 runs (3 atoms): 1 to 10 s each on 4 vCPUs (AMD EPYC), summing to 21 s.", "VASP, LAK relaxation in a fixed cell for the elastic constants, 4 runs (3 atoms, 12,096 k-points): from 35 s (1 step) to 7.4 min (4 steps) on 16 vCPUs, summing to 13 min.", "Together these used 3.6 vCPU-hours."]}}